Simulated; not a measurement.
{"formula": "ScPd9Au2", "space_group": "P4/mmm", "property": "relaxed structure and formation energy", "method": {"name": "r²SCAN", "program": "dft", "known_error": "On alloys and other crystals with few anions or none in our tests, it missed measured formation enthalpies by 0.05 eV per atom and volumes by 1.5% on average. Its competing phases and elements may have used any of our builds. Put on one zero, their energies agreed within 0.13 meV per atom in nine of ten, but about one magnetic run in fifty ended in another state."}, "notes": ["A learned potential took the relaxation's first steps, and DFT finished it. No distortion of lower symmetry was looked for, except any that an order of spins or orbitals brings, so the crystal may be unstable against one.", "The values with spin–orbit coupling rest on a further run, with no atom moved. All the others leave it out.", "The hull is built from a list of measured and predicted phases of these elements, in the same method. Most of those were relaxed by a learned potential and then loosely by DFT, which in a few left the potential's cell as it was.", "In our tests the cohesive energies of 22 transition metals missed by 0.4 eV per atom on average, and a compound carries its elements' errors in proportion.", "The states at the Fermi level are averaged over about 0.1 eV.", "A label such as Pd1 counts that element's sites, in the structure's order.", "The formation energy is relative to hcp Sc (ferromagnetic in r²SCAN, unlike the real metal; the moments lower that metal by about 40 meV per Sc atom), fcc Pd (ferromagnetic in r²SCAN, unlike the real metal; the moments lower that metal by about 10 meV per Pd atom) and fcc Au.", "Our list of phases has no other structure of this formula, so none was compared."], "values": {"formation_energy_eV_per_atom": -0.339, "energy_above_hull_meV_per_atom": 13, "cohesive_energy_eV_per_atom": 4.32, "band_gap_eV": 0.0, "states_at_fermi_level_per_eV_per_atom": 0.91, "unenhanced_sommerfeld_coefficient_mJ_per_K2_per_mol_of_atoms": 2.14, "density_g_per_cm3": 12.4, "volume_Å3_per_atom": 15.59, "magnetic_order": "none", "formation_energy_with_spin_orbit_eV_per_atom": -0.342, "band_gap_with_spin_orbit_eV": 0.0, "states_at_fermi_level_with_spin_orbit_per_eV_per_atom": 0.91, "dimensions_of_bonding": 3, "is_polar": false, "nearest_neighbours_Å": {"Pd–Pd": 2.79, "Sc–Pd": 2.79, "Pd–Au": 2.8}, "neighbours": {"Sc": "12 Pd (8 at 2.79 and 4 at 2.80 Å) [cuboctahedron]", "Pd1": "8 Pd at 2.79 Å and 4 Sc at 2.80 Å [cuboctahedron]", "Pd2": "4 Au at 2.80 Å and 8 Pd (4 at 2.80 and 4 at 2.82 Å) [cuboctahedron]", "Pd3": "4 Au at 2.80 Å and 8 Pd (4 at 2.81 and 4 at 2.82 Å) [cuboctahedron]", "Pd4": "2 Sc at 2.79 Å, 8 Pd (2 at 2.79, 4 at 2.80 and 2 at 2.81 Å) and 2 Au at 2.83 Å [cuboctahedron]", "Au": "12 Pd (8 at 2.80 and 4 at 2.83 Å) [cuboctahedron]"}, "shortest_distances_of_other_pairs_Å": {"Au–Au": 3.95, "Sc–Sc": 3.96, "Sc–Au": 3.99}, "lowest_mixture_of_other_formulas": [{"formula": "ScPd6Au2", "space_group": "P4_2/mnm", "share_of_atoms": 0.75, "formation_energy_eV_per_atom": -0.469, "structure_is_from": "Alexandria"}, {"formula": "Pd", "share_of_atoms": 0.25}], "energy_above_that_mixture_meV_per_atom": 13}, "structure": {"cell": {"a": 3.958, "c": 11.939}, "sites": [["Sc", "1a", 0, 0, 0], ["Pd", "1c", 0.5, 0.5, 0], ["Pd", "2e", 0, 0.5, 0.5], ["Pd", "2h", 0.5, 0.5, 0.3313], ["Pd", "4i", 0, 0.5, 0.1647], ["Au", "2g", 0, 0, 0.3344]], "relaxed_in": "r²SCAN", "before_relaxation": {"source": "a calculated one from the Alexandria database", "space_group": "P4/mmm", "cell": {"a": 4.001, "c": 12.033}, "sites": [["Sc", "1a", 0, 0, 0], ["Pd", "1c", 0.5, 0.5, 0], ["Pd", "2e", 0, 0.5, 0.5], ["Pd", "2h", 0.5, 0.5, 0.3317], ["Pd", "4i", 0, 0.5, 0.1648], ["Au", "2g", 0, 0, 0.3344]]}}, "notes_on_the_results": {"notes": ["The relaxed crystal is itself among the listed phases, one from Alexandria.", "No lower state came from starting with parallel or opposed spins."]}, "run_times": {"relaxation_and_ground_state": ["The learned potential PET-MAD, first guess at the structure, which DFT may not use (12 atoms): 14 s on 4 vCPUs (Intel Xeon).", "r²SCAN single point, 15 runs (12 atoms): from 15 s (200 k-points, light settings) to 47 s (243 k-points, spin-polarised, light settings) on 4 vCPUs (Intel Xeon), summing to 8.0 min.", "r²SCAN single point, 7 runs (spin-polarised, light settings): from 11 s to 44 s (both of those: 12 atoms, 243 k-points) on 16 vCPUs (Intel Xeon), summing to 3.2 min.", "r²SCAN relaxation (12 atoms, 196 k-points, 5 steps): 11 s on 16 vCPUs (Intel Xeon).", "r²SCAN single point with band energies (12 atoms, 256 k-points, bands at 126 k-points): 19 s on 16 vCPUs (Intel Xeon).", "r²SCAN single point with density of states (12 atoms, 128 k-points, 1,024-point k-mesh for the density of states): 12 s on 16 vCPUs (Intel Xeon).", "r²SCAN+SOC single point with density of states (12 atoms, 128 k-points, 1,024-point k-mesh for the density of states): 54 s on 16 vCPUs (Intel Xeon).", "Together these used 1.8 vCPU-hours."]}}